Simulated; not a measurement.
{"formula": "PuGe2", "space_group": "I4_1/amd", "property": "orbital make-up of the electronic states", "method": {"name": "r²SCAN, with Löwdin's projections of the states", "program": "our DFT code", "known_error": "In our tests on 61 crystals, our DFT code and VASP agreed within 0.05 eV on a centre and 1 point on a share nine times in ten, but another choice of orbitals often changes a share by 10 to 60% of itself, and typically moves a centre by 0.1 eV, or by 0.3 for an early metal's d and 0.7 for a metal's p."}, "notes": ["Our DFT code projects the states on free atoms' orbitals, made orthogonal by Löwdin's method, and our own script averages over energy, so counts and shares are approximate.", "A shell's centre is the mean energy of the middle 80% of its filled states, over all its element's atoms, and its marks are the means around their 10% and 90% points. Its count includes its share of the bonds, so a formally empty shell has one too.", "Energies are from the Fermi level, and states are counted down to −12 eV, or −17 for Pu 6d, Ge 4s and Ge 4p. A shell may have gaps between its marks, so its centre is a mean and needn't be a level. Weight in a distant band can pull a mark far out, and the centre too.", "In reality the 5f states of Pu are much changed by spin–orbit coupling and by correlation, which are left out, so their figures are only a rough guide.", "Densities of states are of both spins, and are converged to about 5%, except beside narrow peaks and in dips. Those at the Fermi level are averaged over about 0.1 eV, so beside a steep edge they take in its tail.", "The rest of the states lies in shells that aren't named, such as most elements' outer s, or in no orbital, as between the atoms. Most metals' empty p shells aren't projected on, so their neighbours' counts and shares take in part of that weight.", "The d shell of Pu is wide enough to take in part of the neighbours' states, so its weight in the filled states and at the Fermi level can be too high.", "The remaining notes are on the crystal's structure and ground state.", "A real form can lie above another if it is made at high pressure or temperature. DFT can also misrank two forms, as r²SCAN puts rutile above anatase, and hcp Co above bcc.", "A partly filled 5f shell has several states in r²SCAN, and a calculation can end in one that is up to 0.1 eV per atom above the lowest, with another gap and another ranking of the magnetic orders. In our tests, r²SCAN's volumes for metals with moments on plutonium ran from 6% too small to 10% too large.", "The ground state's moments on plutonium are the spins alone, without the orbital moments that spin–orbit coupling brings. The real moments on plutonium, and their order, may be quite different, and in many such metals they vanish.", "DFT can miss strong correlation in the 5f bands of plutonium, so the real states at the Fermi level may be quite different.", "r²SCAN can give a metal moments that are too large, or that the real one lacks, and can choose the wrong order."], "caution": "The crystal's structure or ground state is in some doubt; see the notes after the results.", "values": {"filled_shells": {"Pu 6d": {"electrons_per_atom": 2.3, "centre_eV": -3.47, "lower_mark_eV": -10.1, "upper_mark_eV": -0.6}, "Pu 5f": {"electrons_per_atom": 5.5, "centre_eV": -0.98, "lower_mark_eV": -1.7, "upper_mark_eV": -0.3}, "Ge 4s": {"electrons_per_atom": 1.2, "centre_eV": -8.83, "lower_mark_eV": -11.5, "upper_mark_eV": -2.9}, "Ge 4p": {"electrons_per_atom": 2.6, "centre_eV": -3.43, "lower_mark_eV": -8.2, "upper_mark_eV": -1.0}}, "states_at_the_fermi_level_per_eV_per_atom": 0.62, "mean_states_per_eV_per_atom_in_ranges_from_the_fermi_level": {"−1.5 to 0 eV": 1.33, "−0.3 to 0 eV": 0.8, "0 to 0.3 eV": 0.97, "0 to 1.5 eV": 0.76}, "shares_at_the_fermi_level_percent": {"Pu 5f": 59, "Pu 6d": 22, "Ge 4p": 16, "Ge 4s": 3, "the rest": 1}, "states_at_the_fermi_level_per_eV_per_atom_of_its_element": {"Pu 6d": 0.4, "Pu 5f": 1.08, "Ge 4s": 0.025, "Ge 4p": 0.15}}, "structure": {"origin_choice": 2, "cell": {"a": 4.047, "c": 16.014}, "sites": [["Pu", "4a", 0, 0.75, 0.125], ["Ge", "8e", 0, 0.25, 0.2944]], "relaxed_in": "r²SCAN", "starting_structure": "a calculated one from the Materials Project"}, "ground_state": {"method": "r²SCAN", "program": "our DFT code", "energy_above_hull_meV_per_atom": 60, "magnetic_order": "antiferromagnetic"}, "notes_on_the_results": {"notes": ["Within 1.5 eV of the Fermi level the density of states, per eV and atom and averaged over about 0.1 eV, is highest (2.74) at the lower end of that range. Within 1.5 eV of the Fermi level it is lowest (0.50) at +0.95 eV.", "The remaining notes are on the crystal's structure and ground state.", "Another structure of this formula, one built by analogy with a form of UGe₂, in space group Cmmm, lies 7 meV per atom below the crystal.", "In its magnetic order, a distortion strains the crystal by up to 0.7% and shifts atoms by up to 0.04 Å, which is averaged out in the structure that is given.", "Spin–orbit coupling takes the ground state's density of states at the Fermi level from 0.62 to 0.87 per eV per atom. So large a change may come from a sharp peak, and is then unreliable."]}, "run_times": {"this_property": ["Our DFT code, r²SCAN single point with density of states (12 atoms, 210 k-points, 1,152-point k-mesh for the density of states, spin-polarised): 3.2 min on 16 vCPUs (AMD EPYC)."]}}